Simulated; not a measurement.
{"formula": "RbScTiBr6", "space_group": "C2/c", "property": "effective masses", "method": {"name": "r²SCAN+U+rVV10 without spin–orbit coupling or phonons, as the bare bands' conductivity masses, averaged over each edge's carriers at 300 K", "program": "The DFT code and BoltzTraP2 26.3.1"}, "notes": ["A carrier's mass is the harmonic mean over directions.", "The distance to the next band is the least at one k-point, among the states within 0.1 eV of the edge.", "A density-of-states mass is that of one band with both spins which would hold as many carriers.", "The moments are held in their order, which a real crystal may have lost at 300 K. Another order, even of nearly the same energy, can halve or double a heavy mass.", "Values are capped at 50 mₑ. A heavier mass is only rough, and the interpolation's noise can make it far too light.", "These masses can depend strongly on the U, and with the same U two codes differed by a quarter in one of our tests. Real carriers in such a crystal may hop as small polarons, which are left out.", "Coordinates of k are in the reciprocal axes of the conventional cell.", "The remaining notes are on the crystal's structure and ground state.", "The crystal's structure is within 0.1 Å of space group P-31c.", "In our tests on five chlorides and bromides, the gap in r²SCAN with a U was up to 1.5 eV too narrow.", "r²SCAN+U+rVV10 can choose the wrong magnetic order, or give one to a crystal that really has none.", "With a U, an order of the d orbitals can distort a crystal far more than it really does."], "caution": "Some of these results are doubtful; see the notes after them.", "values": {"electron_mass_mₑ": 28, "electron_masses_by_direction_mₑ": {"at 6° from a": 21, "along b": 31, "at 6° from the normal to the ab plane": 41}, "electron_density_of_states_mass_mₑ": 14, "effective_density_of_conduction_states_at_300_K_per_cm3": 1.3e+21, "conduction_bottom_at": "near k = (0.13, 1, −0.5)", "distance_to_the_next_conduction_band_of_its_spin_eV": 0.0, "distance_to_the_conduction_bottom_of_the_other_spin_eV": 0.03, "hole_mass_mₑ": 23, "hole_masses_by_direction_mₑ": {"along b": 11, "at 3° from a": 36, "at 3° from the normal to the ab plane": "over 50"}, "hole_density_of_states_mass_mₑ": 9.2, "effective_density_of_valence_states_at_300_K_per_cm3": 7e+20, "valence_top_at": "Γ", "distance_to_the_next_valence_band_of_its_spin_eV": 0.0, "distance_to_the_valence_top_of_the_other_spin_eV": 2.37}, "structure": {"cell": {"a": 6.885, "b": 11.958, "c": 15.046, "beta": 90.11}, "sites": [["Rb", "4a", 0, 0, 0], ["Sc", "4e", 0, 0.3346, 0.25], ["Ti", "4e", 0, 0.6666, 0.25], ["Br", "8f", 0.127, 0.497, 0.3547], ["Br", "8f", 0.1777, 0.1847, 0.3523], ["Br", "8f", 0.1865, 0.181, 0.8517]], "relaxed_in": "r²SCAN+U+rVV10 (U = 1.4 eV on Ti)", "starting_structure": "a calculated one from the Alexandria database"}, "ground_state": {"method": "r²SCAN+U+rVV10", "program": "dft", "energy_above_hull_meV_per_atom": 34, "magnetic_order": "ferromagnetic", "kind_of_order_is_decided_in_this_method": false}, "notes_on_the_results": {"notes": ["The conduction band comes within 0.02 eV of its bottom at Γ too.", "Holes, whose edge lies at Γ: 11.3 mₑ along b, 36.0 at 3° from a and 71 at 3° from the normal to the ab plane, with a harmonic mean of 23.0. Their density-of-states mass, that of one band with both spins which would hold as many carriers as all their valleys do, is 9.16 mₑ. At the edge's own wavevector, the next band of its spin lies 0.03 eV lower. Among the states within 0.1 eV of the edge, that vertical distance falls to zero. The other spin's edge lies about 2.37 eV lower.", "HSE06 puts a band edge in another valley, so the masses may differ from these.", "The interpolation failed our checks on a uniform k-mesh of 108 points, so these masses are from one of 240, with any finer points near the band edges.", "The remaining notes are on the crystal's structure and ground state.", "The crystal's relaxation began in space group P-31c with 18 atoms in the primitive cell, and didn't keep that symmetry.", "The magnetic order is undecided, since the lowest states are too close to rank with confidence."], "on_the_method": {"known_error": "We have no test on magnets or on bands as narrow as its electrons' and holes', whose masses depend strongly on the functional and the U, and whose real carriers often hop as small polarons."}}, "run_times": {"this_property": ["r²SCAN+U+rVV10 single point with band energies, 11 runs (18 atoms, 75 k-points, spin-polarised): from 22 s (bands at 1 k-point) to 3.5 min (bands at 320 k-points) on 16 vCPUs (Intel Xeon), summing to 19 min.", "BoltzTraP2, band interpolation and Boltzmann transport, 2 runs (18 atoms, 16 bands): 6 s (75 irreducible k-points) and 8 s (751 irreducible k-points) on 4 vCPUs (AMD EPYC).", "Together these used 5.0 vCPU-hours."]}}